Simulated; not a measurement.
{"formula": "Ca2PdZn2", "space_group": "Immm", "property": "phonon-limited electrical resistivity", "method": {"name": "Harmonic phonons and their coupling to the electrons by linear response in r²SCAN, without spin–orbit coupling, and then the Boltzmann equation, whose result our own script scales to the converged plasma energy", "program": "dft", "known_error": "In our tests it gave 0.35 to 1.6 times the measured resistivities of 37 compounds, and typically 0.85 times."}, "notes": ["The mesh of phonons stands for a supercell 13 Å wide. The electrons' smearing of 0.4 eV, with which the phonons were calculated, can hide a weak charge-density wave. For the sums over the Fermi surface, the phonons and their coupling were interpolated onto a much denser mesh.", "The resistivity that is given without an axis is the inverse of the conductivity's mean over directions, the mean free path is a mean too, and the plasma energy a root mean square.", "Spin fluctuations are left out, and if they are strong here they would add to the resistivity.", "In our tests on 20 superconductors, λ in r²SCAN was typically 1.5 times the value inferred from experiment."], "caution": "Some of these results are doubtful; see the notes after them.", "values": {"resistivity_300K_microohm_cm": 20, "resistivity_by_axis_300K_microohm_cm": {"a": 16, "b": 17, "c": 31}, "resistivity_rise_300K_percent_per_K": 0.35, "resistivity_77K_microohm_cm": 3.8, "resistivity_of_8nm_wire_along_best_of_three_axes_300K_microohm_cm": 27, "current_weighted_mean_free_path_300K_nm": 7.6, "drude_lifetime_300K_fs": 11, "electronic_thermal_conductivity_by_wiedemann_franz_300K_W_per_m_K": 37, "plasma_energy_eV": 4.8, "plasma_energy_by_axis_eV": {"a": 5.3, "b": 5.2, "c": 3.7}, "root_mean_square_fermi_speed_1e6_m_per_s": 0.56, "states_of_both_spins_at_fermi_level_per_eV_per_atom": 0.61, "electron_phonon_coupling_lambda": 0.42, "transport_electron_phonon_coupling": 0.43, "phonon_energy_below_which_half_of_the_transport_coupling_lies_meV": 12, "phonon_energy_below_which_half_of_the_resistivity_at_77K_lies_meV": 10}, "structure": {"cell": {"a": 4.634, "b": 5.032, "c": 9.348}, "sites": [["Ca", "4i", 0, 0, 0.3113], ["Pd", "2b", 0, 0.5, 0.5], ["Zn", "4g", 0, 0.2494, 0]], "relaxed_in": "r²SCAN", "starting_structure": "a calculated one from the Alexandria database"}, "ground_state": {"method": "r²SCAN", "program": "dft", "energy_above_hull_meV_per_atom": 23, "magnetic_order": "none"}, "notes_on_the_results": {"notes": ["The density of states is averaged over much less than 0.1 eV, and a mean over that range differs from it.", "In μΩ cm, the resistivity is 1207 times the transport coupling, λ_tr, over the square of the plasma energy in eV, times 0.97 for how fully 300 K excites the phonons, and times 0.89 for the rest: the current favours the states that scatter least, and the bands change within kT of the Fermi level. The rise with temperature and the value at 77 K are by Ziman's formula, which at 77 K lay 10 to 80% above the full Boltzmann equation in our tests.", "The wire is a square one along a, the best of three directions at right angles, whose walls scatter every electron diffusely. Wires in other directions may differ: in our two tests on cubic metals, they gave up to 7% more in NiAl, and about twice as much in ReO₃.", "The mean free path isn't scaled to the converged plasma energy, and its convergence with the mesh for the Fermi surface wasn't checked. With an eighth of the points on the mesh for the Fermi surface, the resistivity comes out 1% higher, and changes by up to 2% along single directions, and the wire's differs by under 1%. The full mesh's density of states is within 3% of the converged one. The phonons' own mesh wasn't refined. At q = (0, 0.5, 0.5) and q = (0.5, 0, 0.5) in the reciprocal axes of the cell that is given, where a distortion would double the primitive cell, the phonons are merely interpolated, so an instability there could be missed."]}, "run_times": {"this_property": ["r²SCAN single point, 2 runs (5 atoms): 3 s (75 k-points) and 11 s (864 k-points) on 4 vCPUs (Intel Xeon 6975P-C).", "r²SCAN relaxation (5 atoms, 360 k-points, 5 steps): 7 s on 4 vCPUs (AMD EPYC 9R45).", "r²SCAN DFPT electron–phonon coupling with its ground state, Boltzmann resistivity and Eliashberg equations (5 atoms, 432 k-points, 16-point q-mesh, 8,192-point fine k- and q-mesh): 58 min on 60 vCPUs (Intel Xeon).", "Together these used 58 vCPU-hours."]}}